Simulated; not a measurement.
{"material": "amorphous SiO₂/largely crystalline HfO₂ with an oxide layer of 75% Nb and 25% Te", "family": "dipole layers between amorphous silica and largely crystalline hafnia", "design": {"dopant": "Te", "codopant": "Nb", "share": 75}, "added_cations_1e14_per_cm2": {"Nb": 5.44, "Te": 1.81}, "method": "Learned potentials made this structure. NEP89 quenched the two films, and PET-MAD relaxed them, and then, with every mass set to 25 u, melted the middle of the stack at 5000 K, held it at 3200 K for 4.5 ps, cooled it to 1400 K in 9 ps and then to 100 K, and relaxed it. r²SCAN at 500 eV (PAW, Γ point, dipole correction) then relaxed it for up to 12 steps, towards 0.12 eV/Å. Atoms tagged 0 stayed where the potentials put them, and those tagged 2 moved as one body. The undoped stacks' and crystalline oxides' values were calculated beforehand in the DFT code, with the same PAW files. A threshold shift is the vacuum step of a blank, which is the same stack with a layer of HfO₂, less this stack's.", "check_against_measurements": "This method missed its check: for six elements, differences between mean shifts were 0.32 V off, where 0.25 was allowed and predicting no change gives 0.44. That supports a large change's direction, and not its size. The other quantities are unchecked. No measured shift was compared for Nb. No measured shift was compared for Te.", "limits": "There is no silicon channel, gate metal or fixed charge, and the layer was put at the interface by hand. The potentials have no explicit long-range electrostatics. PET-MAD's energies favour large dipoles more than r²SCAN's do, so it probably exaggerates differences between layers. The slab's free faces can set its gap. The melt's height is fixed by an assumed volume for each oxide, which the added thickness mostly repeats.", "note": "This is one small glass. Its step scatters from glass to glass by 0.6 to 1.2 V, depending on the layer, so only the mean of many is a prediction. A state's shares are as the DFT code divides it among the atoms, and another division would give other shares.", "zero_of_the_shifts": "The blank only adds HfO₂ to HfO₂, which should shift nothing, yet its vacuum step lies 0.26 ± 0.05 V from that of the stack with no layer, for an unknown cause. So the zero of these shifts is unsure by about that much, and those from the blank were mostly more negative than the measured ones.", "threshold_shift_of_all_cells_V": {"mean": -0.487, "standard_error": 0.064, "cells": 126, "mean_from_the_stack_with_no_layer": -0.21}, "r2SCAN": {"vacuum_step_hafnia_less_silica_eV": -1.506, "slab_gap_eV": 3.325, "highest_filled_state_shares": {"O": 0.95, "Si": 0.0, "Hf": 0.03, "Nb": 0.02, "Te": 0.0}, "lowest_empty_state_shares": {"O": 0.3, "Si": 0.0, "Hf": 0.07, "Nb": 0.62, "Te": 0.0}, "threshold_shift_V": -0.018, "largest_force_left_eV_per_angstrom": 0.619, "dopants": {"Nb": {"effective_coordination_number": 4.92, "oxygen_bond_angstrom": 1.928, "share_of_its_oxygens_on_Si": 0.18, "share_of_its_oxygens_on_Hf": 0.68}, "Te": {"effective_coordination_number": 3.91, "oxygen_bond_angstrom": 1.975, "share_of_its_oxygens_on_Si": 0.22, "share_of_its_oxygens_on_Hf": 0.56}}, "Si_O_Si_bridges": 43, "oxygens_on_one_Si": 10, "O_O_bonds": 0}, "structure_from_the_learned_potentials": {"cell_angstrom": [10.5, 10.5, 30.0], "elements": "O Si Si O O O Si O O O O Si O Si Si O Si Si O O O Si Si O O O O O O O O O Si O O O Si Si O O O Si O O O O Si O Si O Si O O O O Si O O Si Si O O Si Si O O Si O Si O O O Hf O O Hf O O Hf O O O Hf Hf Hf O O Hf O O Hf O O Hf O O O Hf O O O O O O Hf Hf O O O O O O O O O O O Hf Hf O O O O O O Hf Hf O O Hf O O Hf Hf Hf O O O O Hf O Hf Hf Hf O O O O Nb O O Nb O O O Nb Nb O Te O Te O O O O O Nb Nb O O O", "tags": "110111100111101011111011101101111001010000000011000001100111110010010000122122112221122122111222111111122111211212221221112122122211222221111221111111111111111111111111111", "positions_angstrom": [[1.331, 2.522, 9.846], [1.597, 7.844, 9.421], [0.545, 3.571, 8.93], [10.464, 4.623, 9.997], [4.607, 4.0, 13.544], [7.03, 2.876, 14.212], [7.252, 2.442, 10.36], [4.433, 6.752, 5.343], [5.133, 9.379, 5.839], [8.012, 9.505, 10.437], [4.865, 5.51, 9.58], [9.939, 6.03, 10.541], [10.019, 1.795, 13.456], [8.955, 9.348, 6.98], [4.337, 1.318, 15.99], [5.259, 4.156, 5.399], [3.539, 2.782, 13.461], [7.739, 9.19, 12.033], [5.538, 6.452, 13.493], [3.626, 1.677, 9.345], [8.61, 8.036, 12.744], [8.358, 6.497, 8.233], [3.25, 9.692, 11.281], [8.164, 2.482, 11.689], [3.266, 2.747, 11.84], [4.256, 7.725, 7.78], [8.538, 6.395, 9.831], [10.226, 6.913, 14.506], [6.817, 6.023, 8.157], [5.873, 1.611, 10.472], [8.111, 0.139, 12.789], [6.187, 8.727, 12.203], [4.941, 0.731, 9.46], [9.848, 2.943, 7.956], [9.446, 10.3, 8.194], [3.649, 9.182, 12.77], [4.066, 5.213, 5.777], [2.621, 1.918, 10.606], [5.896, 3.523, 7.809], [5.955, 1.586, 5.884], [10.474, 4.151, 5.666], [6.244, 3.152, 6.263], [1.408, 8.662, 8.017], [2.59, 8.597, 5.776], [10.284, 9.016, 6.054], [8.441, 7.936, 7.553], [9.14, 6.611, 13.364], [9.877, 0.662, 10.884], [6.064, 0.06, 6.497], [7.864, 3.404, 6.077], [1.165, 8.214, 6.483], [2.559, 4.74, 5.329], [1.379, 4.453, 7.833], [8.012, 1.513, 9.272], [2.313, 0.505, 11.334], [1.242, 4.994, 6.281], [0.971, 6.608, 6.312], [2.45, 6.49, 9.248], [9.169, 1.313, 12.221], [8.876, 0.195, 9.661], [4.534, 9.924, 10.324], [7.01, 3.997, 10.013], [9.262, 3.897, 6.741], [3.867, 6.323, 8.57], [2.326, 8.609, 10.592], [5.434, 0.229, 7.997], [4.122, 8.143, 6.182], [0.222, 7.354, 10.048], [6.134, 4.733, 8.871], [9.126, 5.378, 7.383], [7.634, 10.082, 6.34], [3.843, 5.244, 7.376], [4.072, 4.63, 17.016], [5.553, 7.721, 22.854], [5.552, 10.445, 22.66], [9.188, 10.148, 20.602], [9.053, 7.721, 22.852], [7.305, 5.235, 24.615], [2.107, 4.979, 20.559], [7.501, 1.15, 20.893], [9.055, 10.444, 22.661], [0.302, 2.794, 24.665], [9.053, 3.942, 24.242], [9.034, 4.933, 20.565], [8.928, 9.751, 17.316], [3.802, 5.236, 24.616], [9.051, 2.47, 22.852], [5.546, 5.004, 20.513], [3.802, 8.044, 24.667], [7.302, 2.793, 24.671], [0.134, 7.368, 19.128], [0.239, 1.078, 20.865], [0.037, 4.262, 15.319], [9.054, 9.191, 24.244], [0.303, 8.043, 24.667], [0.304, 10.486, 24.618], [7.315, 6.293, 21.071], [0.574, 2.477, 19.041], [0.109, 6.345, 20.982], [5.415, 1.088, 19.176], [8.838, 6.247, 19.052], [0.424, 3.896, 20.63], [1.156, 0.25, 15.496], [0.302, 5.236, 24.616], [2.054, 3.941, 24.242], [0.525, 2.232, 15.154], [8.827, 0.646, 18.774], [3.976, 6.394, 20.874], [7.303, 10.484, 24.618], [2.028, 6.65, 19.432], [5.437, 8.722, 19.032], [9.055, 5.195, 22.658], [3.726, 9.033, 20.823], [2.054, 10.444, 22.661], [5.554, 5.195, 22.659], [5.554, 2.47, 22.855], [7.227, 9.071, 20.695], [5.554, 3.942, 24.242], [7.302, 6.606, 23.142], [7.973, 5.607, 13.893], [3.901, 6.554, 17.643], [3.765, 1.086, 21.054], [2.054, 2.47, 22.853], [5.05, 3.928, 18.727], [3.803, 2.794, 24.668], [3.803, 1.355, 23.143], [3.814, 2.373, 19.358], [7.304, 8.043, 24.669], [2.052, 5.195, 22.659], [2.053, 9.191, 24.243], [9.037, 8.677, 19.21], [3.8, 3.787, 20.884], [0.302, 6.605, 23.141], [5.554, 9.192, 24.244], [0.302, 1.355, 23.142], [2.052, 7.722, 22.851], [3.803, 10.485, 24.619], [0.496, 9.022, 20.513], [0.381, 6.24, 17.406], [2.104, 10.208, 20.495], [9.108, 3.227, 19.252], [7.302, 1.356, 23.144], [3.802, 6.606, 23.141], [5.423, 10.141, 20.56], [8.59, 0.567, 15.773], [6.178, 10.022, 14.388], [7.147, 3.732, 20.592], [9.876, 5.878, 12.121], [7.218, 7.693, 19.214], [5.965, 1.356, 16.322], [0.243, 9.002, 17.451], [0.862, 5.851, 15.706], [2.057, 7.924, 15.643], [0.27, 2.248, 17.146], [5.746, 4.877, 15.938], [1.996, 9.46, 16.527], [7.066, 1.092, 14.832], [3.736, 2.515, 16.909], [7.426, 2.262, 19.255], [4.316, 1.593, 14.343], [5.116, 8.41, 13.781], [5.962, 6.304, 19.011], [7.484, 8.4, 17.4], [2.148, 1.127, 19.039], [3.741, 10.361, 16.318], [2.141, 2.851, 14.229], [3.806, 7.583, 19.164], [6.226, 4.799, 14.174], [2.232, 3.773, 18.817], [2.633, 9.001, 18.534], [2.608, 5.129, 15.774]]}, "structure_after_r2SCAN": {"cell_angstrom": [10.5, 10.5, 30.0], "elements": "O Si Si O O O Si O O O O Si O Si Si O Si Si O O O Si Si O O O O O O O O O Si O O O Si Si O O O Si O O O O Si O Si O Si O O O O Si O O Si Si O O Si Si O O Si O Si O O O Hf O O Hf O O Hf O O O Hf Hf Hf O O Hf O O Hf O O Hf O O O Hf O O O O O O Hf Hf O O O O O O O O O O O Hf Hf O O O O O O Hf Hf O O Hf O O Hf Hf Hf O O O O Hf O Hf Hf Hf O O O O Nb O O Nb O O O Nb Nb O Te O Te O O O O O Nb Nb O O O", "tags": "110111100111101011111011101101111001010000000011000001100111110010010000122122112221122122111222111111122111211212221221112122122211222221111221111111111111111111111111111", "positions_angstrom": [[1.355, 2.508, 9.765], [1.553, 7.9, 9.462], [0.545, 3.571, 8.93], [10.453, 4.567, 10.037], [4.307, 4.731, 13.312], [6.748, 3.701, 13.919], [7.137, 2.422, 10.372], [4.433, 6.752, 5.343], [5.133, 9.379, 5.839], [7.941, 9.751, 10.254], [4.862, 5.505, 9.568], [9.904, 5.972, 10.566], [10.017, 2.196, 13.229], [8.955, 9.348, 6.98], [4.107, 2.069, 15.886], [5.259, 4.156, 5.399], [3.308, 3.458, 13.274], [7.851, 9.364, 11.824], [5.141, 7.177, 13.457], [3.659, 1.756, 9.314], [8.619, 8.017, 12.115], [8.358, 6.497, 8.233], [3.123, 9.822, 11.25], [7.959, 2.325, 11.754], [3.208, 3.131, 11.676], [4.256, 7.725, 7.78], [8.522, 6.337, 9.826], [10.045, 7.489, 14.214], [6.817, 6.023, 8.157], [5.835, 1.488, 10.476], [8.554, 0.013, 12.74], [6.284, 9.12, 12.142], [4.883, 0.7, 9.43], [9.848, 2.943, 7.956], [9.446, 10.3, 8.194], [3.614, 9.318, 12.719], [4.066, 5.213, 5.777], [2.674, 2.092, 10.567], [5.896, 3.523, 7.809], [5.955, 1.586, 5.884], [10.474, 4.151, 5.666], [6.244, 3.152, 6.263], [1.408, 8.662, 8.017], [2.59, 8.597, 5.776], [10.284, 9.016, 6.054], [8.441, 7.936, 7.553], [9.023, 6.849, 13.151], [9.902, 0.893, 10.718], [6.064, 0.06, 6.497], [7.864, 3.404, 6.077], [1.165, 8.214, 6.483], [2.559, 4.74, 5.329], [1.379, 4.453, 7.833], [7.959, 1.689, 9.18], [2.431, 0.756, 11.441], [1.242, 4.994, 6.281], [0.971, 6.608, 6.312], [2.548, 6.633, 9.387], [9.228, 1.376, 12.144], [8.865, 0.401, 9.549], [4.348, 9.879, 10.201], [6.906, 3.985, 10.079], [9.262, 3.897, 6.741], [3.867, 6.323, 8.57], [1.997, 8.872, 10.648], [5.434, 0.229, 7.997], [4.122, 8.143, 6.182], [0.218, 7.253, 10.027], [6.134, 4.733, 8.871], [9.126, 5.378, 7.383], [7.634, 10.082, 6.34], [3.843, 5.244, 7.376], [3.741, 5.452, 16.855], [5.29, 8.683, 22.586], [5.288, 11.406, 22.392], [8.929, 11.085, 20.338], [8.789, 8.682, 22.584], [7.041, 6.196, 24.347], [1.861, 5.909, 20.3], [7.233, 2.1, 20.636], [8.792, 11.406, 22.392], [0.039, 3.756, 24.397], [8.789, 4.904, 23.974], [8.782, 5.871, 20.29], [8.679, 10.651, 17.042], [3.538, 6.197, 24.347], [8.787, 3.432, 22.584], [5.299, 5.924, 20.259], [3.538, 9.005, 24.399], [7.039, 3.755, 24.402], [-0.124, 8.282, 18.843], [-0.043, 2.032, 20.574], [-0.185, 4.982, 15.176], [8.791, 10.153, 23.976], [0.04, 9.005, 24.398], [0.04, 11.447, 24.349], [7.057, 7.254, 20.784], [0.338, 3.389, 18.774], [-0.197, 7.294, 20.714], [5.182, 2.022, 18.934], [8.551, 7.159, 18.759], [0.187, 4.849, 20.341], [1.032, 1.067, 15.336], [0.038, 6.197, 24.347], [1.79, 4.903, 23.973], [0.297, 2.954, 14.919], [8.475, 1.542, 18.512], [3.742, 7.324, 20.636], [7.039, 11.446, 24.349], [1.777, 7.638, 19.293], [5.176, 9.685, 18.76], [8.791, 6.156, 22.389], [3.474, 9.947, 20.577], [1.79, 11.405, 22.392], [5.29, 6.157, 22.391], [5.29, 3.432, 22.586], [6.963, 10.002, 20.44], [5.29, 4.903, 23.974], [7.039, 7.568, 22.873], [7.681, 6.229, 13.827], [3.53, 7.374, 17.441], [3.516, 2.005, 20.804], [1.79, 3.431, 22.584], [4.836, 4.82, 18.526], [3.54, 3.756, 24.4], [3.539, 2.316, 22.875], [3.577, 3.268, 19.137], [7.04, 9.004, 24.401], [1.788, 6.156, 22.39], [1.79, 10.152, 23.974], [8.78, 9.587, 18.976], [3.533, 4.724, 20.646], [0.038, 7.567, 22.873], [5.29, 10.153, 23.976], [0.038, 2.317, 22.874], [1.789, 8.683, 22.582], [3.539, 11.447, 24.35], [0.23, 9.973, 20.256], [0.209, 7.036, 17.227], [1.854, 11.104, 20.235], [8.868, 4.132, 18.996], [7.038, 2.317, 22.875], [3.539, 7.568, 22.873], [5.163, 11.071, 20.305], [8.34, 1.346, 15.44], [5.937, 11.183, 13.62], [6.914, 4.672, 20.341], [9.779, 5.784, 12.161], [6.957, 8.634, 18.976], [5.743, 2.052, 16.16], [-0.027, 9.842, 17.192], [0.658, 6.581, 15.514], [1.775, 8.669, 15.426], [-0.025, 2.964, 16.933], [5.451, 5.564, 15.804], [1.791, 10.204, 16.323], [6.759, 1.967, 14.593], [3.518, 3.291, 16.779], [7.176, 3.197, 18.99], [4.061, 2.379, 14.271], [5.206, 9.102, 13.697], [5.595, 7.295, 18.786], [7.231, 9.311, 17.149], [1.908, 2.055, 18.815], [3.553, 11.094, 16.171], [1.871, 3.607, 13.948], [3.607, 8.454, 18.938], [5.893, 5.499, 14.033], [2.024, 4.715, 18.504], [2.373, 9.886, 18.297], [2.398, 5.88, 15.479]]}, "run_times": ["melt and quench of 2 cells with the learned potential PET-MAD, 64 runs (171 atoms): 3,088 to 7,959 s each on 4 vCPUs (AMD EPYC, Intel Xeon).", "r²SCAN relaxation, 128 runs (171 atoms): 127 to 1,144 s each on 16 vCPUs (AMD EPYC, Intel Xeon).", "HSE06 single point, 4 runs (171 atoms): 452 to 833 s each on 16 vCPUs (AMD EPYC, Intel Xeon)."]}